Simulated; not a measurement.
{"formula": "GdBiO4", "space_group": "P2_1/c", "property": "relaxed structure and formation energy", "method": {"name": "r²SCAN", "program": "dft", "known_error": "On oxides and halides in our tests, it missed measured formation enthalpies by 0.07 eV per atom and volumes by 1% on average. Its competing phases and elements may have used one too. Put on one zero, their energies agreed within 0.13 meV per atom in nine of ten, but about one magnetic run in fifty ended in another state."}, "notes": ["A learned potential took the relaxation's first steps, and DFT finished it. No distortion of lower symmetry was looked for, except any that an order of spins or orbitals brings, so the crystal may be unstable against one.", "The values with spin–orbit coupling rest on a further run, with no atom moved and the spins started along c. All the others leave it out. In our tests on four compounds of Pb, formation energies lay 0.12 eV per atom below measured enthalpies on average without the coupling, and 0.03 below with it.", "The hull is built from a list of measured and predicted phases of these elements, in the same method. Most of those were relaxed by a learned potential and then loosely by DFT, which in a few left the potential's cell as it was.", "Without spin–orbit coupling, which lowers free atoms of Tl, Pb, Bi and Po, the cohesive energy is too high.", "A label such as O1 counts that element's sites, in the structure's order.", "The formation energy is relative to ferromagnetic hcp Gd, rhombohedral Bi and O₂ molecules.", "The gap in r²SCAN is typically 20 to 30% too narrow, by our tests.", "r²SCAN can choose the wrong magnetic order, or give one to a crystal that really has none."], "caution": "Some of these results are doubtful; see the notes after them.", "structure": {"cell": {"a": 7.776, "b": 5.505, "c": 7.778, "beta": 96.8}, "sites": [["Gd", "4e", 0.1356, 0.2311, 0.3881], ["Bi", "4e", 0.3392, 0.7276, 0.182], ["O", "4e", 0.1109, 0.5083, 0.1664], ["O", "4e", 0.1625, 0.0006, 0.115], ["O", "4e", 0.3301, 0.6007, 0.9272], ["O", "4e", 0.4214, 0.0987, 0.8188]], "relaxed_in": "r²SCAN", "before_relaxation": {"source": "a guess, made by putting other elements into another crystal's structure, and relaxing or resizing it with learned potentials", "space_group": "P2_1/c", "cell": {"a": 7.81, "b": 5.514, "c": 7.796, "beta": 97.05}, "sites": [["Gd", "4e", 0.1355, 0.2325, 0.3879], ["Bi", "4e", 0.3394, 0.7272, 0.1834], ["O", "4e", 0.1098, 0.5095, 0.167], ["O", "4e", 0.1635, 0.0037, 0.1153], ["O", "4e", 0.3306, 0.5982, 0.9282], ["O", "4e", 0.4197, 0.1015, 0.8191]]}}, "values": {"formation_energy_eV_per_atom": -2.158, "energy_above_hull_meV_per_atom": 0, "cohesive_energy_eV_per_atom": 5.1, "band_gap_eV": 1.29, "gap_is_direct": false, "least_direct_gap_eV": 1.34, "density_g_per_cm3": 8.64, "volume_Å3_per_atom": 13.77, "magnetic_order": "antiferromagnetic", "kind_of_order_is_decided_in_this_method": false, "net_moment_μB_per_formula_unit": 0.0, "formation_energy_with_spin_orbit_eV_per_atom": -2.079, "band_gap_with_spin_orbit_eV": 1.29, "dimensions_of_bonding": 3, "is_polar": false, "nearest_neighbours_Å": {"Bi–O": 2.06, "Gd–O": 2.27}, "neighbours": {"Gd": "8 O at 2.27 to 2.75 Å", "Bi": "6 O at 2.06 to 2.15 Å [BiO₆ octahedron, angles 76 to 103°]", "O1": "1 Bi at 2.14 Å and 3 Gd (1 at 2.27, 1 at 2.29 and 1 at 2.56 Å)", "O2": "1 Bi at 2.06 Å and 3 Gd (1 at 2.29, 1 at 2.50 and 1 at 2.75 Å)", "O3": "2 Bi at 2.09 and 2.14 Å (134° apart) and 1 Gd at 2.37 Å", "O4": "2 Bi at 2.09 and 2.15 Å (126° apart) and 1 Gd at 2.53 Å"}, "shortest_distances_of_other_pairs_Å": {"Gd–Bi": 3.63, "Bi–Bi": 3.78, "Gd–Gd": 3.85}, "lowest_mixture_of_other_formulas": [{"formula": "Gd3BiO7", "space_group": "P-1", "share_of_atoms": 0.611, "formation_energy_eV_per_atom": -2.914, "structure_is_by_analogy": true}, {"formula": "BiO2", "space_group": "C2/c", "share_of_atoms": 0.333, "formation_energy_eV_per_atom": -1.1, "structure_is_from": "the Materials Project"}, {"formula": "O2", "space_group": "C2/m", "share_of_atoms": 0.056, "formation_energy_eV_per_atom": -0.028, "structure_is_from": "the Materials Project"}], "energy_above_that_mixture_meV_per_atom": -9}, "notes_on_the_results": {"notes": ["The lowest orders that were compared lie within 1 meV per magnetic atom of each other, so in this method the crystal would order only below about 10 K, if at all, unless other pairs of spins couple more strongly.", "Through its 8 O, Gd shares edges with 6 Gd and 4 Bi, and corners with 2 Bi. Through its 6 O, Bi shares edges with 4 Gd, and corners with 2 Gd and 4 Bi (Bi–O–Bi 126 to 134°).", "An estimate puts this formula's other structure higher. It rests on a stored DFT result in the DFT code's r²SCAN+rVV10, shifted by a fit to the scale of the DFT code's r²SCAN. Only the shift depends on a structure that a learned potential relaxed. The nearest is in space group C2/c, and is estimated to lie about 5 meV per atom higher.", "The relaxed crystal is itself among the listed phases, one built by analogy with a form of PrBiO₄.", "The magnetic order is undecided, since the lowest states are too close to rank with confidence.", "The band gap is indirect, from the zone-boundary point k = (0, 0, 0.5) to Γ. The least direct gap lies at Γ. Here k is in the reciprocal axes of the conventional cell."]}, "run_times": {"relaxation_and_ground_state": ["The learned potential PET-OMat, first guess at the structure, which DFT may not use (24 atoms): 9 s on 4 vCPUs (Intel Xeon).", "r²SCAN single point, 5 runs (24 atoms, 32 k-points, spin-polarised): from 16 s to 35 s (both of those: light settings) on 4 vCPUs (AMD EPYC), summing to 2.2 min.", "r²SCAN single point, 14 runs (spin-polarised): from 9 s (24 atoms, 36 k-points, light settings) to 65 s (24 atoms, 120 k-points) on 16 vCPUs (AMD EPYC), summing to 4.7 min.", "r²SCAN relaxation (24 atoms, 32 k-points, spin-polarised, 6 steps): 15 s on 16 vCPUs (AMD EPYC).", "r²SCAN single point with band energies, 3 runs (24 atoms, spin-polarised): from 20 s (16 k-points, bands at 14 k-points) to 61 s (120 k-points, bands at 88 k-points) on 16 vCPUs (AMD EPYC), summing to 2.4 min.", "r²SCAN+SOC single point with band energies (24 atoms, 16 k-points, bands at 14 k-points): 3.0 min on 16 vCPUs (AMD EPYC).", "Together these used 2.9 vCPU-hours."]}}